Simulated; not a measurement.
{"formula": "Mg2CdSe3", "space_group": "Cc", "property": "point defect", "of": {"defect": "Cd on Se's site", "site": ["Se", "4a", 0.3707, 0.0874, 0.1184]}, "method": {"name": "HSE06 supercell at one k-point, with the atoms held where r²SCAN+rVV10 left them after a search in PBEsol, and corrected for its size", "program": "VASP 6.6.1, with our DFT code for the band gap and the permittivities, and pydefect 0.10.1 for the correction"}, "notes": ["VASP then ran HSE06 on six of the defect's structures and on the perfect cell, with the atoms held. Those are the states that were stable in r²SCAN or might become so, and the hybrid hasn't tested any other charge. The valence-band top is the perfect cell's highest level, moved by r²SCAN's step from its k-point to the true top, and the gap of 2.9 eV is HSE06's by our DFT code.", "The remaining notes are on the crystal's structure and ground state.", "The gap in r²SCAN+rVV10 is typically 20 to 30% too narrow, by our tests."], "caution": "Some of these results are doubtful; see the notes after them.", "structure": {"cell": {"a": 7.327, "b": 12.691, "c": 7.33, "beta": 109.48}, "sites": [["Mg", "4a", 0, 0.0828, 0], ["Mg", "4a", 0.0017, 0.2488, 0.5], ["Cd", "4a", 0.0019, 0.415, 0.001], ["Se", "4a", 0.3707, 0.0874, 0.1184], ["Se", "4a", 0.373, 0.2552, 0.6287], ["Se", "4a", 0.385, 0.4168, 0.129]], "relaxed_in": "r²SCAN+rVV10", "starting_structure": "a calculated one from the Alexandria database"}, "values": {"host_band_gap_eV": 2.88, "stable_charges": [4, 3, 2, 1, 0], "transition_levels": [{"charges": "+4/+3", "above_valence_band_eV": 0.02, "below_conduction_band_eV": 2.87}, {"charges": "+3/+2", "above_valence_band_eV": 0.12, "below_conduction_band_eV": 2.77}, {"charges": "+2/+1", "above_valence_band_eV": 1.9, "below_conduction_band_eV": 0.99}, {"charges": "+1/0", "above_valence_band_eV": 1.94, "below_conduction_band_eV": 0.94}]}, "ground_state": {"method": "r²SCAN+rVV10", "program": "our DFT code", "energy_above_hull_meV_per_atom": 17, "magnetic_order": "none"}, "notes_on_the_results": {"notes": ["Charges from +4 to −4 were calculated, in a supercell of 48 atoms whose images lie 11.2 Å apart. There, at one mean-value k-point, away from Γ, VASP relaxed 31 defect structures with PBEsol, and then, with r²SCAN+rVV10, the best at each charge that the defect held. A relaxation stops, often at its first step in the second functional, once it is predicted to gain under 4 meV more in the first or 8 meV in the second, and that gain is counted. One that runs out of steps may have up to 50 meV left. The size correction (after Kumagai and Oba) uses a static permittivity of 7.5. Of three sites it is on the one that is lowest at a charge of −4, by 0.41 and 0.88 eV in PBEsol. Its other charges were started only there, and on another site its levels may differ.", "As the Fermi level rises through the gap, the defect's charge goes from +4 to +3, then +2, then +1, then 0. (+4/+3) lies 0.02 eV above the valence-band top and 2.87 eV below the conduction-band bottom. (+3/+2) lies 0.12 eV above the valence-band top and 2.77 eV below the conduction-band bottom. (+2/+1) lies 1.90 eV above the valence-band top and 0.99 eV below the conduction-band bottom. (+1/0) lies 1.94 eV above the valence-band top and 0.94 eV below the conduction-band bottom. No negative state was found to be stable in the gap (though the crossing (0/−1) lies only 0.31 eV inside the conduction band).", "Counting from the valence-band top, the study from r²SCAN+rVV10's energies, in the same gap, has (+3/+2) at 0.01 eV; (+2/+1) at 1.75 eV; (+1/0) at 1.81 eV.", "At a charge of 0, it has 2 Mg at 2.74 to 2.82 Å and 2 Cd at 2.82 to 2.85 Å, where Se had 2 Mg at 2.56 Å and 2 Cd at 2.64 Å, and lies 0.4 Å off the site, and 2 Cd atoms have moved 0.8 Å off their sites. At a charge of +1, with one unpaired electron and 48% of the atoms' spin on two Cd, it has 2 Cd at 2.87 to 2.93 Å and 2 Mg at 2.90 to 3.00 Å, where Se had 2 Mg at 2.56 Å and 2 Cd at 2.64 Å. At a charge of +2, it has 1 Cd at 2.83 Å, 2 Mg at 2.94 Å and 3 Se at 2.96 to 3.11 Å, where Se had 2 Mg at 2.56 Å and 2 Cd at 2.64 Å (of which 1 Cd is now 4.74 Å away), and lies 1.6 Å off the site. At a charge of +3, with one unpaired electron and 42% of the atoms' spin on one Cd, it has 3 Se at 2.75 to 2.80 Å, 1 Cd at 3.04 Å and 2 Mg at 3.21 to 3.30 Å, where Se had 2 Mg at 2.56 Å and 2 Cd at 2.64 Å (of which 1 Cd is now 5.26 Å away), and lies 2.0 Å off the site. At a charge of +4, it has 3 Se at 2.59 Å, where Se had 2 Mg at 2.56 Å and 2 Cd at 2.64 Å (of which 2 Mg are now 3.60 to 3.79 Å away and 2 Cd are now 3.55 to 5.86 Å away), and lies 2.6 Å off the site, and 2 Mg atoms have moved 0.9 to 1.0 Å away from the defect's site.", "That near the valence-band top, and at so high a charge, (+4/+3) and (+3/+2) may not lie in the gap at all, given the error of the correction for the cell's size.", "At a charge of +3 and +4 it has moved so far that it is really an interstitial beside a vacancy. Only the nearest neighbours are listed, so longer bonds may be left out.", "The charges +3 and +1 are stable by 0.05 eV at most, which is within this method's error, so they may not all be stable. HSE06 often makes so wide a gap too narrow, by a few tenths of an eV or, in the widest, by over 2 eV, so levels may lie further from one edge or both than is given, and one just inside the true gap may be missed."], "on_the_method": {"known_error": "This sort of defect wasn't checked systematically, but donors' levels deeper than 0.1 eV were 0.3 eV from measured ones on average, and anion vacancies' 0.5 eV."}}, "run_times": {"this_property": ["Our DFT code, r²SCAN single point, 2 runs (12 atoms): 19 s (36 k-points) and 56 s (5×5×5 k-mesh) on 4 vCPUs (Intel Xeon).", "Our DFT code, r²SCAN single point with band energies, 2 runs (12 atoms, 36 k-points): 28 s (bands at 13 k-points) and 73 s (bands at 78 k-points) on 4 vCPUs (Intel Xeon).", "Our DFT code, HSE06 single point with band energies (12 atoms, 36 k-points, bands at 1 k-point): 2.1 min on 16 vCPUs (AMD EPYC).", "Our DFT code, r²SCAN single point with band energies (12 atoms, 4×4×4 k-mesh, bands at 4 k-points): 20 s on 4 vCPUs (AMD EPYC).", "Our DFT code, r²SCAN DFPT Γ-point phonons, permittivity and Born charges with their ground state (12 atoms, 60 k-points, further k-points of its own for the field's response): 1.8 min on 16 vCPUs (AMD EPYC).", "pydefect, finite-size charge corrections, 39 runs: 2 to 3 s each on 4 vCPUs (AMD EPYC), summing to 1.7 min.", "Its runs, timed or not, include those on the perfect crystal, and the semilocal search for the defect's structures."]}}